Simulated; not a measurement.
{"material": "amorphous B₄₂C₄₁Si₁₀H₇ at 2.721 g/cm³", "nominal_atomic_percent": {"B": 42.0, "C": 41.0, "H": 7.0, "Si": 10.0}, "how_its_cells_were_made": "Learned potentials (NEPs) cooled 6 melts of about 104 atoms (starting temperature 3600 to 4000 K) at 8.1 to 32 K/ps, at the stated density. Of several coolings of each, the amorphous one of lowest energy was annealed by the learned potential PET-MAD. The amorphous ones were 6 from the NEP fitted to PBEsol. VASP, in r²SCAN+rVV10 without spin, then relaxed each glass's atoms at 0 K. Springs hindered gas molecules from forming while it was hot. The density is an input. So fast a quench leaves far more dangling bonds than a real film has, and the composition may really crystallise or unmix.", "cell": "Number 6 of 6. One cell's values scatter about the glass's.", "atoms_in_the_cell": {"B": 44, "C": 43, "H": 8, "Si": 10}, "structure": {"method": "A learned potential's quench, last relaxed in r²SCAN+rVV10 by our DFT code.", "cubic_cell_side_angstrom": 9.212, "positions_angstrom": {"B": [[1.73, 1.5, 6.9], [3.47, 3.45, 7.27], [4.35, 9.16, 3.51], [4.65, 4.36, 3.38], [0.33, 3.68, 2.76], [0.37, 1.71, 9.08], [5.97, 3.78, 2.02], [8.99, 3.75, 5.3], [1.12, 3.43, 0.32], [1.29, 7.05, 3.75], [5.94, 8.01, 7.81], [2.97, 8.37, 3.11], [2.85, 1.03, 0.24], [5.82, 8.88, 1.84], [2.82, 3.14, 0.91], [5.78, 6.44, 2.08], [7.35, 4.97, 3.59], [3.97, 6.05, 7.34], [7.08, 2.29, 5.27], [2.67, 3.73, 4.33], [4.97, 3.84, 5.56], [3.99, 8.04, 0.84], [6.95, 0.98, 9.06], [7.88, 7.69, 3.1], [5.37, 8.72, 5.6], [8.43, 2.14, 7.48], [8.11, 9.05, 4.18], [7.76, 3.34, 0.62], [8.64, 6.37, 7.79], [3.72, 1.49, 5.21], [8.57, 6.56, 5.25], [7.62, 4.49, 6.38], [6.35, 6.48, 6.38], [8.66, 2.31, 3.6], [6.02, 1.57, 3.85], [0.3, 8.28, 2.52], [4.63, 1.46, 1.63], [0.83, 3.51, 7.84], [1.54, 6.98, 6.47], [1.22, 3.84, 6.07], [3.82, 2.79, 2.96], [5.5, 2.25, 0.1], [3.42, 6.2, 4.89], [2.37, 4.78, 9.12]], "C": [[0.02, 6.66, 2.84], [3.07, 6.8, 6.36], [5.34, 2.65, 2.9], [0.51, 1.07, 7.67], [2.83, 6.82, 3.54], [2.9, 2.22, 4.04], [8.88, 8.59, 5.43], [3.92, 4.67, 4.76], [4.26, 9.06, 2.01], [4.46, 2.65, 6.41], [7.56, 1.32, 3.96], [0.18, 8.47, 1.03], [7.28, 1.56, 6.54], [5.79, 7.27, 5.16], [8.08, 2.05, 9.11], [1.78, 4.2, 3.15], [3.92, 2.12, 0.34], [1.63, 1.89, 0.94], [6.21, 1.04, 1.26], [0.68, 7.29, 7.68], [7.2, 8.74, 8.37], [3.08, 4.05, 2.26], [3.0, 8.7, 8.99], [1.82, 6.0, 0.7], [5.1, 9.01, 7.07], [4.6, 6.56, 1.1], [8.45, 3.86, 3.89], [9.09, 3.87, 1.3], [8.78, 3.67, 6.96], [2.63, 0.62, 6.05], [6.49, 3.72, 5.61], [7.85, 6.07, 6.49], [5.98, 5.1, 2.85], [5.48, 6.43, 7.65], [8.14, 6.31, 3.83], [2.05, 3.0, 6.99], [6.15, 3.68, 0.5], [0.76, 7.33, 5.19], [3.58, 4.74, 8.16], [8.14, 6.08, 9.18], [1.52, 9.08, 3.18], [6.71, 7.67, 2.06], [5.04, 0.66, 4.63]], "H": [[6.41, 7.31, 4.3], [7.39, 0.53, 6.24], [1.49, 5.23, 3.27], [6.96, 1.53, 1.86], [4.87, 6.88, 4.69], [0.17, 0.31, 0.82], [7.32, 5.38, 0.01], [1.41, 5.02, 5.85]], "Si": [[7.76, 7.75, 0.56], [5.19, 5.24, 9.04], [5.59, 1.55, 7.36], [1.51, 7.67, 0.02], [3.37, 8.54, 7.14], [0.13, 5.66, 1.26], [8.79, 8.77, 7.31], [1.38, 9.13, 4.99], [3.14, 5.92, 1.96], [1.43, 1.69, 2.89]]}}, "density": {"method": "It's an input.", "g_per_cm3": 2.72}, "pressure": {"method": "The static pressure at that density, in r²SCAN+rVV10 by our DFT code.", "known_error": "It was within 1.5 GPa of VASP's in 19 films. It depends on the quench, and isn't a prediction of a deposited film's stress.", "caution": "Some of these results are doubtful; see the notes after them.", "gpa": 13.9, "notes_on_the_results": {"caution": ["At this density the quenched network is strongly compressed, so the values below aren't those of a film that is free of stress."]}}, "thermal_conductivity": {"method": "Calculated by the harmonic theory of Allen and Feldman, in r²SCAN+rVV10 without spin, by our plane-wave PAW DFT code. That relaxed the cell's atoms again at its volume, to 0.003 eV/Å, and found its force constants by perturbation theory, at 500 eV and the k-point (¼, ¼, ¼). They were interpolated to 4×4×4 wavevectors, with the long-ranged forces of the Born charges. A mode's diffusivity sums its couplings to the others by the heat flux, and we gave that sum's delta function a Gaussian's standard deviation of 2.3 meV, which is four spacings of the lower half of the modes. The modes have Bose–Einstein statistics, and the structure is frozen at every temperature. Anharmonicity, the long free paths of sound waves, any electrons' heat and a film's interfaces are left out.", "known_error": "It failed its check, and can read far too low. For 17 films of silicon nitride, silicon and carbon at room temperature, it gave a median 0.7 of the measured value, and 0.4 to 1.0 for eight in ten. It told them apart no better than one constant does. Hydrogenated silicon came out at a third of the measured value, and a bulk diamond-like carbon at under a tenth. Three carbon films read 0.8 to 1.5 at room temperature, and 0.4 to 0.9 at 100 K.", "cautions": ["Some of these results are doubtful; see the notes after them."], "at_300_k_w_per_m_k": 1.54, "along_x_y_and_z_at_300_k_w_per_m_k": [1.64, 1.49, 1.49], "by_temperature_w_per_m_k": {"100 K": 0.451, "150 K": 0.79, "200 K": 1.09, "250 K": 1.34, "300 K": 1.54, "400 K": 1.81, "500 K": 1.99, "600 K": 2.1}, "notes_on_the_results": {"cautions": ["In this cell, halving or doubling the Gaussian changes the value at 100 K by 28%."]}}, "dielectric_response": {"method": "Perturbation theory in r²SCAN+rVV10 by our DFT code, on a shifted 2×2×2 mesh, with the ions' part from the harmonic modes at Γ. One soft mode can dominate that part in a cell.", "known_error": "These weren't checked against measurements, and defect levels in a quenched cell's gap can inflate them. In 16 cells the electronic constant was a median 7% above that of a method in VASP, and the static one 11%.", "electronic_dielectric_constant": 10.0, "static_dielectric_constant": 14.5, "mean_born_charges_e": {"B": 1.33, "C": -2.05, "H": 0.03, "Si": 2.93}}, "run_times": ["r²SCAN+rVV10 relaxation, perturbation theory with a field and Allen–Feldman sums in our DFT code (105 atoms): 458 s on 16 vCPUs (AMD EPYC)."]}